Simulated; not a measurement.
{"formula": "Na2PtC2", "space_group": "P-3m1", "property": "Seebeck coefficient against doping and temperature", "of": {"carriers": "electrons"}, "method": {"name": "Boltzmann equation at a constant relaxation time, on HSE06's bands with spin–orbit coupling, as our own script fitted them to its levels and r²SCAN's", "program": "The DFT code and BoltzTraP2 26.3.1", "known_error": "In our tests on 16 doped crystals with gaps under 1 eV in r²SCAN, it missed 66 measured coefficients by 20 μV/K in the median, and nine in ten by under 70."}, "notes": ["BoltzTraP2 interpolated the bands from 493 k-points that symmetry leaves distinct, and misses further points near the edges by about 1 meV.", "The undoped values hang on the gap, and the coefficient above all on the assumption that electrons and holes have the same relaxation time. At 300 K they hold only for a perfect crystal, since a real one's defects can outnumber so few carriers. At 300 K the coefficient can be tens of μV/K off, since the sums count no state over 18 kT from the Fermi level.", "Each mass is that of one parabolic band with as many electrons and the same conductivity or Seebeck coefficient. Those are of the electrons alone, and count the undoped crystal's own among them.", "The values without an axis are for grains of all orientations side by side.", "While one sign of carrier conducts, the coefficient depends on how the relaxation time changes with energy, and not on its length. The second set of values has scattering in proportion to the density of states, which in doped crystals missed measurements by more, nearly always falling short, and sometimes had the wrong sign.", "The highest power factor is sought among the dopings of 10¹⁷ to 10²¹ per cm³ that give the coefficient the carriers' own sign, and leave the Fermi level within 0.5 eV of the gap.", "Doping only moves the Fermi level in the static crystal's bands, which is crude at 10²¹ per cm³. Phonon drag and polarons are left out, and whether the crystal can be so doped or so heated isn't calculated.", "The remaining notes are on the crystal's structure and ground state.", "The ground state's two gaps alone don't show whether spin–orbit coupling has inverted the bands.", "In an intermetallic compound, boride, carbide or silicide of a transition metal, the gap in r²SCAN can be too wide as well as too narrow.", "With spin–orbit coupling a gap in r²SCAN is usually too narrow, unless the bands are inverted, so it needn't be nearer the real one than the gap without."], "caution": "Some of these results are doubtful; see the notes after them.", "structure": {"cell": {"a": 4.484, "c": 5.189}, "sites": [["Na", "2d", "1/3", "2/3", 0.272], ["Pt", "1a", 0, 0, 0], ["C", "2c", 0, 0, 0.3781]], "relaxed_in": "r²SCAN", "starting_structure": "a calculated one from the Materials Project"}, "values": {"net_doping_per_cm3": [1e+18, 1e+19, 1e+20, 1e+21], "seebeck_coefficient_microvolt_per_K": {"300 K": [-397, -207, -67, null], "600 K": [-469, -294, -123, null], "900 K": [-208, -317, -166, null]}, "seebeck_coefficient_with_scattering_by_density_of_states_microvolt_per_K": {"300 K": [-347, -162, -38, null], "600 K": [-432, -242, -79, null], "900 K": [-360, -284, -114, null]}, "seebeck_coefficient_by_axis_microvolt_per_K": {"a": {"300 K": [-399, -209, -68, null], "600 K": [-487, -296, -124, null], "900 K": [-430, -344, -168, null]}, "c": {"300 K": [-396, -206, -66, null], "600 K": [-458, -292, -121, null], "900 K": [-106, -300, -165, null]}}, "conductivity_over_relaxation_time_1e18_per_ohm_m_s": {"300 K": [0.16, 1.5, 14, null], "600 K": [0.15, 1.4, 13, null], "900 K": [0.56, 1.5, 13, null]}, "conductivity_over_relaxation_time_by_axis_1e18_per_ohm_m_s": {"a": {"300 K": [0.09, 0.89, 8.2, null], "600 K": [0.088, 0.84, 7.9, null], "900 K": [0.26, 0.85, 7.5, null]}, "c": {"300 K": [0.29, 2.8, 25, null], "600 K": [0.28, 2.6, 24, null], "900 K": [1.1, 2.7, 23, null]}}, "undoped_seebeck_coefficient_microvolt_per_K": {"300 K": -522, "600 K": -234, "900 K": -148}, "undoped_seebeck_coefficient_with_scattering_by_density_of_states_microvolt_per_K": {"300 K": -999, "600 K": -532, "900 K": -365}, "undoped_seebeck_coefficient_by_axis_microvolt_per_K": {"a": {"300 K": -1043, "600 K": -594, "900 K": -438}, "c": {"300 K": -300, "600 K": -85, "900 K": -29}}, "undoped_conductivity_over_relaxation_time_1e18_per_ohm_m_s": {"300 K": 2.9e-05, "600 K": 0.037, "900 K": 0.51}, "undoped_conductivity_over_relaxation_time_by_axis_1e18_per_ohm_m_s": {"a": {"300 K": 1.3e-05, "600 K": 0.016, "900 K": 0.22}, "c": {"300 K": 6.1e-05, "600 K": 0.078, "900 K": 1.1}}, "undoped_carriers_of_each_sign_per_cm3": {"300 K": 140000000000000.0, "600 K": 1.8e+17, "900 K": 2.7e+18}, "fermi_level_above_the_conduction_band_bottom_eV": {"300 K": [-0.06, 0.01, 0.15, null], "600 K": [-0.17, -0.04, 0.13, null], "900 K": [-0.21, -0.11, 0.1, null]}, "conductivity_mass_in_electron_masses": {"300 K": [0.18, 0.18, 0.2, null], "600 K": [0.19, 0.2, 0.21, null], "900 K": [0.21, 0.21, 0.22, null]}, "seebeck_mass_in_electron_masses": {"300 K": [0.47, 0.47, 0.49, null], "600 K": [0.48, 0.49, 0.5, null], "900 K": [0.5, 0.5, 0.51, null]}, "highest_power_factor_over_relaxation_time_1e10_W_per_m_K2_s": {"300 K": 7.5, "600 K": 20, "900 K": 36}, "doping_at_that_power_factor_per_cm3": {"300 K": 3e+19, "600 K": 8e+19, "900 K": 2e+20}, "seebeck_coefficient_at_that_power_factor_microvolt_per_K": {"300 K": -136, "600 K": -140, "900 K": -136}, "gap_of_these_bands_eV": 0.62}, "ground_state": {"method": "r²SCAN", "program": "dft", "energy_above_hull_meV_per_atom": 0, "magnetic_order": "none"}, "notes_on_the_results": {"notes": ["The bands are r²SCAN's, corrected by a fit to HSE06's own levels at 63 k-points. Near the edges the fit misses a point that is left out of it by about 1 meV, on average.", "The bands have a gap of 0.62 eV, against a gap of 0.16 eV in r²SCAN with spin–orbit coupling.", "Within 0.3 eV of their bottom, the conduction bands have minima at L (3 valleys). Valleys with a barrier of under 15 meV between them count as one.", "The undoped crystal's own electrons and holes change the coefficient by 10 μV/K or more up to 10¹⁸ per cm³ at 600 K and up to 10¹⁹ at 900 K, and the second set's often at heavier doping and lower temperature too. Those values hang on the gap, and on giving electrons and holes the same relaxation time.", "A null Seebeck coefficient at one doping is where the Fermi level would lie over 0.5 eV beyond the gap, which wasn't calculated."]}, "run_times": {"this_property": ["r²SCAN+SOC single point with band energies, 4 runs (5 atoms, 243 k-points): from 4 s (bands at 88 k-points) to 32 s (bands at 252 k-points) on 16 vCPUs, summing to 48 s.", "r²SCAN+SOC single point with band energies (5 atoms, 243 k-points, bands at 17 k-points): 17 s on 4 vCPUs (Intel Xeon).", "Gaussian-process model of a hybrid's correction to the bands, 3 runs: 1 to 2 s each on 4 vCPUs (AMD EPYC), summing to 5 s.", "HSE06+SOC single point with band energies, 2 runs (5 atoms, 100 k-points, light settings): 23 s (bands at 20 k-points) and 61 s (bands at 26 k-points) on 16 vCPUs.", "BoltzTraP2, band interpolation and Boltzmann transport (5 atoms, 4 bands, 493 irreducible k-points): 47 s on 4 vCPUs (AMD EPYC).", "BoltzTraP2, band interpolation and search for valleys (5 atoms, 4 bands, 493 irreducible k-points): 36 s on 4 vCPUs (AMD EPYC).", "Together these used 42 vCPU-minutes."]}}